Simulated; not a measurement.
{"series": "The ions of WOₙ(NMe2)2, in the gas", "what_changes": "the number of O ligands, n", "about": "These values are gathered from the members' own records, and the series may have further members that aren't given here. A pair of members is compared in the methods that have both. The methods disagree on it if two put it in opposite orders, each by more than any stated margin, and it's otherwise too close to tell if one is within that margin. Signs are counted likewise. A percentage is null where the mean size is within the margin. Agreement between methods doesn't show that they're right.", "quantities": [{"quantity": "the vertical ionisation energy, in eV", "methods_and_checks": ["Single points in PySCF, in a triple-zeta basis with diffuse functions (quadruple zeta for CCSD(T)), on ωB97X-D3(BJ) structures, with a shared spin–orbit shift and, unless the value is vertical, zero-point energy. A member may never have been made. The check that follows covers only the members that are marked as within it. On 24 measured vertical ionisation energies of transition metals' compounds (d⁰ and d¹⁰ halides and oxides, metallocenes and two carbonyls), ωB97M-V is off by a mean of 0.22 eV (2.3%), which passes the limit of 5% that was set beforehand, as do its trends."], "members": [{"member": "WO(NMe2)2", "ωB97M-V": 6.51, "PBE0-D3(BJ)": 6.27, "r²SCAN-D4": 6.15, "B2GP-PLYP-D3(BJ)": 6.32}, {"member": "WO2(NMe2)2", "note": "In the reference determinant of B2GP-PLYP-D3(BJ), WO2(NMe2)2⁺ at the neutral's structure is a mixture of spins (⟨S²⟩ is 0.93, against 0.75 for a pure doublet), which makes B2GP-PLYP-D3(BJ) less sure.", "ωB97M-V": 8.44, "PBE0-D3(BJ)": 8.15, "r²SCAN-D4": 7.95, "B2GP-PLYP-D3(BJ)": 8.37}], "agreement": {"margin": 0.05, "all methods": {"on_each_member's_sign": {"agree": 2, "disagree": 0}, "on_each_pair's_order": {"agree": 1, "disagree": 0}}, "PBE0-D3(BJ) against ωB97M-V": {"on_each_member's_sign": {"agree": 2, "disagree": 0}, "on_each_pair's_order": {"agree": 1, "disagree": 0}, "mean_difference": -0.265, "mean_absolute_difference_as_percent_of_the_mean_size": 3.5, "mean_absolute_difference_in_changes_between_members_as_percent_of_their_mean_size": 2.6}, "r²SCAN-D4 against ωB97M-V": {"on_each_member's_sign": {"agree": 2, "disagree": 0}, "on_each_pair's_order": {"agree": 1, "disagree": 0}, "mean_difference": -0.425, "mean_absolute_difference_as_percent_of_the_mean_size": 5.7, "mean_absolute_difference_in_changes_between_members_as_percent_of_their_mean_size": 6.7}, "B2GP-PLYP-D3(BJ) against ωB97M-V": {"on_each_member's_sign": {"agree": 2, "disagree": 0}, "on_each_pair's_order": {"agree": 1, "disagree": 0}, "mean_difference": -0.13, "mean_absolute_difference_as_percent_of_the_mean_size": 1.7, "mean_absolute_difference_in_changes_between_members_as_percent_of_their_mean_size": 6.2}}}, {"quantity": "the adiabatic ionisation energy, in eV", "methods_and_checks": ["Single points in PySCF, in a triple-zeta basis with diffuse functions (quadruple zeta for CCSD(T)), on ωB97X-D3(BJ) structures, with a shared spin–orbit shift and, unless the value is vertical, zero-point energy. A member may never have been made. Each ion has the lowest form that any start reached. Other isomers weren't searched for, and may lie lower. The check that follows covers only the members that are marked as within it. On 23 measured adiabatic ionisation energies of transition metals' compounds (small oxides, carbonyls, Cp compounds and three monofluorides), ωB97M-V is off by a mean of 0.22 eV (2.9%), which passes the limit of 5% that was set beforehand, as do its trends."], "members": [{"member": "WO(NMe2)2", "ωB97M-V": 6.45, "PBE0-D3(BJ)": 6.23, "r²SCAN-D4": 6.12, "B2GP-PLYP-D3(BJ)": 6.29}, {"member": "WO2(NMe2)2", "ωB97M-V": 8.22, "PBE0-D3(BJ)": 8.02, "r²SCAN-D4": 7.85, "B2GP-PLYP-D3(BJ)": 8.16}], "agreement": {"margin": 0.05, "all methods": {"on_each_member's_sign": {"agree": 2, "disagree": 0}, "on_each_pair's_order": {"agree": 1, "disagree": 0}}, "PBE0-D3(BJ) against ωB97M-V": {"on_each_member's_sign": {"agree": 2, "disagree": 0}, "on_each_pair's_order": {"agree": 1, "disagree": 0}, "mean_difference": -0.21, "mean_absolute_difference_as_percent_of_the_mean_size": 2.9, "mean_absolute_difference_in_changes_between_members_as_percent_of_their_mean_size": 1.1}, "r²SCAN-D4 against ωB97M-V": {"on_each_member's_sign": {"agree": 2, "disagree": 0}, "on_each_pair's_order": {"agree": 1, "disagree": 0}, "mean_difference": -0.35, "mean_absolute_difference_as_percent_of_the_mean_size": 4.8, "mean_absolute_difference_in_changes_between_members_as_percent_of_their_mean_size": 2.3}, "B2GP-PLYP-D3(BJ) against ωB97M-V": {"on_each_member's_sign": {"agree": 2, "disagree": 0}, "on_each_pair's_order": {"agree": 1, "disagree": 0}, "mean_difference": -0.11, "mean_absolute_difference_as_percent_of_the_mean_size": 1.5, "mean_absolute_difference_in_changes_between_members_as_percent_of_their_mean_size": 5.6}}}, {"quantity": "the adiabatic electron affinity, in eV", "methods_and_checks": ["Single points in PySCF, in a triple-zeta basis with diffuse functions (quadruple zeta for CCSD(T)), on ωB97X-D3(BJ) structures, with a shared spin–orbit shift and, unless the value is vertical, zero-point energy. A member may never have been made. Each ion has the lowest form that any start reached. Other isomers weren't searched for, and may lie lower. The check that follows covers only the members that are marked as within it. On 36 measured adiabatic electron affinities of transition metals' compounds (mostly oxides and carbonyls, with only two halides), ωB97M-V is off by a mean of 0.20 eV (9.8%), which passes the limit of 12% that was set beforehand, as do its trends."], "members": [{"member": "WO(NMe2)2", "ωB97M-V": 0.32, "PBE0-D3(BJ)": 0.29, "r²SCAN-D4": 0.25, "B2GP-PLYP-D3(BJ)": 0.17}, {"member": "WO2(NMe2)2", "ωB97M-V": 0.63, "PBE0-D3(BJ)": 0.46, "r²SCAN-D4": 0.38, "B2GP-PLYP-D3(BJ)": 0.29}], "agreement": {"margin": 0.05, "all methods": {"on_each_member's_sign": {"agree": 2, "disagree": 0}, "on_each_pair's_order": {"agree": 1, "disagree": 0}}, "PBE0-D3(BJ) against ωB97M-V": {"on_each_member's_sign": {"agree": 2, "disagree": 0}, "on_each_pair's_order": {"agree": 1, "disagree": 0}, "mean_difference": -0.1, "mean_absolute_difference_as_percent_of_the_mean_size": 21.1, "mean_absolute_difference_in_changes_between_members_as_percent_of_their_mean_size": 45.2}, "r²SCAN-D4 against ωB97M-V": {"on_each_member's_sign": {"agree": 2, "disagree": 0}, "on_each_pair's_order": {"agree": 1, "disagree": 0}, "mean_difference": -0.16, "mean_absolute_difference_as_percent_of_the_mean_size": 33.7, "mean_absolute_difference_in_changes_between_members_as_percent_of_their_mean_size": 58.1}, "B2GP-PLYP-D3(BJ) against ωB97M-V": {"on_each_member's_sign": {"agree": 2, "disagree": 0}, "on_each_pair's_order": {"agree": 1, "disagree": 0}, "mean_difference": -0.245, "mean_absolute_difference_as_percent_of_the_mean_size": 51.6, "mean_absolute_difference_in_changes_between_members_as_percent_of_their_mean_size": 61.3}}}, {"quantity": "the peak of the total cross section for ionisation by electrons, in Å²", "methods_and_checks": ["The binary-encounter-Bethe (BEB) model, on PySCF's Hartree–Fock orbitals with its threshold moved to DFT's ionisation energy, or on G₀W₀'s levels from ωB97X-D3(BJ). Both have core potentials beyond Ne. On 1 measured peak cross section of a transition metal's compound, BEB on Hartree–Fock's levels is off by 0.30 Å² (2.0%), but that is too few to judge."], "members": [{"member": "WO(NMe2)2", "BEB on Hartree–Fock's levels": 21.5, "BEB on G₀W₀'s levels": 24.8}, {"member": "WO2(NMe2)2", "BEB on Hartree–Fock's levels": 20.9, "BEB on G₀W₀'s levels": 24.6}], "agreement": {"BEB on G₀W₀'s levels against BEB on Hartree–Fock's levels": {"on_each_member's_sign": {"agree": 2, "disagree": 0}, "on_each_pair's_order": {"agree": 1, "disagree": 0}, "mean_difference": 3.5, "mean_absolute_difference_as_percent_of_the_mean_size": 16.5, "mean_absolute_difference_in_changes_between_members_as_percent_of_their_mean_size": 66.7}}}, {"quantity": "the mean static electronic polarisability, in Å³", "methods_and_checks": ["ωB97M-V without its VV10 term, in PySCF, with all electrons in x2c-TZVPPall and diffuse functions. The polarisability is the electronic part alone, from the dipole in small static fields. The check that follows covers only the members that are marked as within it. On 16 measured polarisabilities (of hydrides, halides, three metallocenes and OsO4), ωB97M-V is off by a mean of 0.31 Å³ (3.6%), which passes the limit of 6% that was set beforehand, as do its trends."], "members": [{"member": "WO(NMe2)2", "ωB97M-V": 18.3}, {"member": "WO2(NMe2)2", "ωB97M-V": 17.3}]}]}